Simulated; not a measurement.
{"formula": "C6H12N2O2S", "space_group": "P-1", "property": "spin–orbit splittings at the band edges", "method": {"name": "r²SCAN with spin–orbit coupling", "program": "dft", "known_error": "In our tests on 11 semiconductors with no atom heavier than tellurium, r²SCAN's split-off energies were typically 5% under the measured ones (in Carrier and Wei, arXiv:cond-mat/0403409), while its gaps are usually too narrow, and its spin splittings have had only one test against measurement (Sakano et al., arXiv:1205.3005)."}, "notes": ["The bands, and so the gap, were made self-consistent with spin–orbit coupling, with no atom moved.", "The crystal has an inversion, which with time reversal keeps every level twofold, so no band's spins are split.", "Coordinates of k are in the reciprocal axes of the conventional cell.", "The remaining notes are on the crystal's structure and ground state.", "In a crystal of molecules, the gap in r²SCAN+rVV10 was typically 35 to 45% narrower than by G₀W₀ in our tests."], "values": {"r²SCAN_gap_without_the_coupling_eV": 4.03, "r²SCAN_gap_with_the_coupling_eV": 4.03, "valence_top_at": "Γ", "conduction_bottom_at": "zone-boundary point k = (0, 0.5, 0)", "valence_spin_splitting_meV": 0, "valence_spin_splitting_coefficient_α_eV_Å": 0, "conduction_spin_splitting_meV": 0, "conduction_spin_splitting_coefficient_α_eV_Å": 0}, "structure": {"cell": {"a": 5.097, "b": 8.601, "c": 9.226, "alpha": 74.2, "beta": 88.4, "gamma": 78.38}, "sites": [["C", "2i", 0.1291, 0.2112, 0.2032], ["C", "2i", 0.1325, 0.2741, 0.4543], ["C", "2i", 0.2223, 0.1461, 0.3674], ["C", "2i", 0.2477, 0.0954, 0.1096], ["C", "2i", 0.2496, 0.2175, 0.6132], ["C", "2i", 0.2589, 0.4679, 0.2232], ["H", "2i", 0.1462, 0.0345, 0.4193], ["H", "2i", 0.1867, 0.9772, 0.1535], ["H", "2i", 0.1757, 0.1481, -0.0075], ["H", "2i", 0.223, 0.7177, 0.9042], ["H", "2i", 0.1871, 0.1036, 0.6737], ["H", "2i", 0.1779, 0.3106, 0.6729], ["H", "2i", 0.2283, 0.6815, 0.632], ["H", "2i", 0.2421, 0.5081, 0.4289], ["H", "2i", 0.2748, 0.396, 0.0335], ["H", "2i", 0.4411, 0.1144, 0.3718], ["H", "2i", 0.4661, 0.0745, 0.1136], ["H", "2i", 0.4674, 0.1977, 0.6121], ["O", "2i", 0.152, 0.6901, 0.5336], ["O", "2i", 0.1567, 0.7653, 0.7984], ["N", "2i", 0.2106, 0.3692, 0.1413], ["N", "2i", 0.2255, 0.4236, 0.3724], ["S", "2i", 0.3642, 0.6463, 0.1409]], "relaxed_in": "r²SCAN+rVV10", "starting_structure": "a measured one from the Crystallography Open Database"}, "ground_state": {"method": "r²SCAN+rVV10", "program": "dft", "energy_above_hull_meV_per_atom": 117, "magnetic_order": "none"}, "notes_on_the_results": {"notes": ["Without the coupling, neither edge is a threefold level that lies clear of the other bands, so no split-off energy is given.", "The remaining notes are on the crystal's structure and ground state.", "Its volume ends 7% smaller than in the measured structure from which it began. The calculation leaves out thermal and zero-point expansion."]}, "run_times": {"this_property": ["r²SCAN single point, 2 runs (46 atoms): 5 s (30 k-points) and 11 s (108 k-points) on 16 vCPUs (AMD EPYC).", "r²SCAN single point with band energies, 2 runs (46 atoms, 30 k-points): 8 s (bands at 14 k-points) and 13 s (bands at 100 k-points) on 16 vCPUs (AMD EPYC).", "r²SCAN+SOC single point with band energies (46 atoms, 30 k-points, with a search for the band edges over many further k-points): 19 s on 16 vCPUs (AMD EPYC).", "Together these used 15 vCPU-minutes."]}}